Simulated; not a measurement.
{"formula": "CsEu(SeO4)2", "space_group": "R-3", "property": "magnetic ordering temperature, exchange couplings and magnons", "method": {"name": "r²SCAN+U (U = 5.4 eV on Eu) linear response, with a classical Monte Carlo", "program": "The DFT code and UppASD 6.0.2", "known_error": "Our tests had too few crystals with such spins to give its error."}, "notes": ["These values belong to the calculated collinear order, which may well not be the real one, and another order would have others.", "The spins are turned slightly, with all the electrons free to relax, and the energy is mapped on E = −Σ J e·e over pairs of unit vectors, so a positive J favours parallel spins.", "The response is on a k-mesh of 81 points, with 132 empty bands and a smearing of 0.05 eV.", "The Curie–Weiss temperature is much rougher than an ordering temperature, and can have the wrong sign where couplings compete.", "With the same couplings, quantum spins S would have mean-field and Curie–Weiss temperatures (S + 1)/S times as large as these classical ones.", "The model leaves out the spins' dipolar energy, which matters where they order at a few kelvin.", "With a U the couplings and magnons may still be too strong. Classical spins order too low, which can hide that in the temperature.", "The remaining notes are on the crystal's structure and ground state.", "r²SCAN puts Eu's filled 4f levels too high, which narrows the gap of a compound of divalent Eu or closes it, and its volume can be 5% too small. It also binds trivalent Eu too weakly, by about 0.6 eV for each Eu atom beyond its usual error, in our test against measurement.", "Beside the open 4f shell of trivalent Ce, Eu or Yb, the gap in r²SCAN usually opens at the 4f levels, and was 4 to 8 times too narrow in our tests on five oxides.", "r²SCAN can choose the wrong magnetic order, or give one to a crystal that really has none."], "caution": "Some of these results are doubtful; see the notes after them.", "structure": {"cell": {"a": 5.451, "c": 26.057}, "sites": [["Cs", "3a", 0, 0, 0], ["Eu", "3b", 0, 0, 0.5], ["Se", "6c", 0, 0, 0.2406], ["O", "6c", 0, 0, 0.3026], ["O", "18f", 0.0226, 0.2952, 0.2186]], "relaxed_in": "r²SCAN", "starting_structure": "a guess, made by putting other elements into another crystal's structure, and relaxing or resizing it with learned potentials"}, "values": {"curie_temperature_K": null}, "ground_state": {"method": "r²SCAN", "program": "dft", "energy_above_hull_meV_per_atom": 0, "magnetic_order": "ferromagnetic", "kind_of_order_is_decided_in_this_method": false}, "notes_on_the_results": {"notes": ["None of the figures below is given as a value, since its Eu has the moment of the trivalent ion, whose real orbital moment cancels its spin, so that the real crystal may lack the model's spins on Eu.", "In this calculation it is an insulator. Its spins are Eu 6.00 μB, with what they induce around them.", "The chief couplings in meV, each with the first atom's number of such neighbours: Eu–Eu +0.02 (6 at 5.45 Å).", "All of one atom's couplings add up to: Eu +0.12 meV. The model fades them out between 7 and 14 Å, and each sum is of the faded ones, though the chief couplings are given whole.", "In the model this order is stable against every small turn, so no spiral, canting or other order lies lower.", "In a classical Monte Carlo (UppASD) it orders at 0.23 K, against 0.48 K in mean field. In one direction its order has next to no stiffness, since its layers or chains are hardly coupled or since couplings cancel, and a lone layer or chain of such spins never quite orders. So the Monte Carlo's figure is only an estimate: the temperature at which the order spreads across the finite sample that was simulated, or across one of its layers. Whether and where the real crystal orders would depend on its anisotropy and on quantum fluctuations, which are left out. The Curie–Weiss temperature is +0.48 K for these classical spins.", "Magnons, by UppASD's linear spin-wave theory without anisotropy: their band is 0.06 meV wide, and some spins twist almost freely, at least in one direction, so no stiffness is given for the long waves.", "In our tests this response put near neighbours' couplings up to about 4 meV too far in favour of the order that it started from. With couplings as weak as these, that can decide whether the order is stable, and raise its temperature and its magnons' energies and speeds.", "The remaining notes are on the crystal's structure and ground state.", "Its Eu has a moment of about 6 μB, which marks it as trivalent, or nearly so. The real trivalent ion has no moment in its ground state, since its orbital moment, which is left out here, cancels its spin. r²SCAN also puts its one empty majority-spin 4f level at or just above the Fermi level, which closes any real gap or makes it far too narrow.", "The magnetic order is undecided, since the lowest states are too close to rank with confidence."]}, "run_times": {"this_property": ["r²SCAN+U single point (12 atoms, 64 k-points, spin-polarised, light settings): 12 s on 4 vCPUs (Intel Xeon).", "r²SCAN+U single point with exchange couplings (12 atoms, 81 k-points, spin-polarised): 2.6 min on 16 vCPUs (Intel Xeon).", "UppASD, classical Heisenberg Monte Carlo temperature scan with the model's ground state and spin waves (1 spin and 21 couplings per cell, supercells of some thousands of spins): 29 s on 16 vCPUs (AMD EPYC).", "Together these used 51 vCPU-minutes."]}}